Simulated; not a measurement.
{"formula": "ScTi2SnN", "space_group": "P4/mmm", "property": "Mössbauer parameters", "of": {"nucleus": "119Sn"}, "method": {"name": "r²SCAN", "program": "dft", "known_error": "In our tests its isomer shifts missed 27 measured ones by 0.12 mm/s on average, and its splittings were typically a quarter off, and too large for tin(II)."}, "notes": ["The parameters are for atoms at rest. Velocities are for the γ ray of 23.87 keV. The splitting has the sign of eQVzz, for the excited level's tabulated quadrupole moment Q of −132 mb (Stone, IAEA, INDC(NDS)-0833, 2021).", "The hyperfine field rests on the calculated magnetic order, leaves out its orbital and dipolar parts, and isn't given as a value. At Sb in Pd₂MnSb it was 15% too large (Phys. Rev. C 13, OSTI 7362589).", "The isomer shift is against CaSnO₃ or SnO₂, from the density at the nucleus by a straight line that is fitted to the measured shifts of 27 sites. How well it ranks similar crystals hasn't been tested.", "Spin–orbit coupling is left out, which can move the gradients at and beside Sn. In our tests it moved some heavy elements' by next to nothing, and Bi's in Bi₂Se₃ by over half.", "The gradients are those of the magnetic state, whose order, uneven filling of the orbitals or slight distortion can give a site a gradient or an asymmetry that the structure's symmetry forbids.", "The remaining notes are on the crystal's structure and ground state.", "r²SCAN can give a metal moments that are too large, or that the real one lacks, and can choose the wrong order."], "values": {"sites": {"Sn": {"isomer_shift_mm_per_s": 1.57, "quadrupole_splitting_mm_per_s": -0.28, "Vzz_1e21_V_per_m2": 3.31, "asymmetry": 0.23, "Vzz_axis": "along c", "contact_hyperfine_field_T": null}}}, "structure": {"cell": {"a": 4.171, "c": 4.521}, "sites": [["Sc", "1a", 0, 0, 0], ["Ti", "2e", 0, 0.5, 0.5], ["Sn", "1c", 0.5, 0.5, 0], ["N", "1b", 0, 0, 0.5]], "relaxed_in": "r²SCAN", "starting_structure": "a calculated one from the Alexandria database"}, "ground_state": {"method": "r²SCAN", "program": "dft", "energy_above_hull_meV_per_atom": 103, "magnetic_order": "antiferromagnetic"}, "notes_on_the_results": {"notes": ["At Sn the calculation gives a contact hyperfine field of zero.", "By Löwdin's projections, Sn's valence shell holds 1.37 s and 3.38 p electrons, of which the p orbital along the axis of Vzz holds 1.13 electrons, and the two across it 1.13 each on average. These counts move charge from anions to cations, so they compare only between sites with like neighbours, and to about 0.03 electron. In our tests an imbalance of under 0.2 electron followed the gradient poorly. In a few test crystals an s electron was worth about +3.6 mm/s of shift, and a p electron −0.4."]}, "run_times": {"this_property": ["r²SCAN single point with electric field gradients, 2 runs (10 atoms, spin-polarised): 68 s (1,152 k-points) and 3.0 min (2,400 k-points) on 16 vCPUs (Intel Xeon).", "r²SCAN single point (10 atoms, 576 k-points, spin-polarised): 49 s on 16 vCPUs (Intel Xeon).", "Together these used 80 vCPU-minutes."]}}